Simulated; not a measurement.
{"formula": "BaBi2Se4", "space_group": "Cmcm", "property": "refractive index and optical absorption", "method": {"name": "r²SCAN+rVV10 by independent particles, moved to HSE06's gap, without excitons, local fields, phonons or spin–orbit coupling", "program": "dft", "known_error": "In our test on PbTe, whose gap spin–orbit coupling nearly closes, this method falsely made it a solar cell of 28% efficiency."}, "notes": ["If p, d or f levels of Bi form a band edge, spin–orbit coupling mixes them, which can brighten a weak or forbidden transition, though not one that parity forbids, and can shrink the spread between polarisations.", "The onsets share the error of HSE06's gap. In our tests on 56 compounds of Tl, Pb or Bi, HSE06 without spin–orbit coupling missed the measured gap by 0.5 eV on average, and was usually too wide.", "Coordinates of k are in the reciprocal axes of the conventional cell.", "The remaining notes are on the crystal's structure and ground state.", "The ground state's two gaps alone don't show whether spin–orbit coupling has inverted the bands.", "Without spin–orbit coupling, the gap in r²SCAN+rVV10 of a compound of Pb, Bi or Po can be far wider than the real one, as it is in PbTe and Bi₂Te₃.", "With spin–orbit coupling a gap in r²SCAN+rVV10 is usually too narrow, unless the bands are inverted, so it needn't be nearer the real one than the gap without."], "caution": "Some of these results are doubtful; see the notes after them.", "values": {"refractive_index_at_long_wavelengths": 3.51, "electronic_permittivity": 12.3, "refractive_index_at_589_nm": 4.51, "refractive_index_at_589_nm_by_polarisation": {"along a": 5.0, "along b": 4.38, "along c": 4.11}, "birefringence_at_long_wavelengths": 0.291, "birefringence_at_589_nm": 0.891, "abbe_number": null, "onset_of_direct_absorption_at_1_per_μm_eV": 1.36, "onset_above_band_gap_eV": 0.26, "onset_of_direct_absorption_at_10_per_μm_eV": 2.04, "direct_absorption_at_589_nm_per_μm": 11, "efficiency_of_an_ideal_solar_cell_0.5_μm_thick_by_direct_absorption_percent": 26.3}, "structure": {"cell": {"a": 4.261, "b": 13.914, "c": 14.407}, "sites": [["Ba", "4c", 0, 0.1114, 0.25], ["Bi", "8f", 0, 0.3655, 0.0689], ["Se", "4a", 0, 0, 0], ["Se", "4c", 0, 0.4427, 0.25], ["Se", "8f", 0, 0.2687, 0.6146]], "relaxed_in": "r²SCAN+rVV10", "starting_structure": "a calculated one from the Alexandria database"}, "ground_state": {"method": "r²SCAN+rVV10", "program": "dft", "energy_above_hull_meV_per_atom": 39, "magnetic_order": "none"}, "notes_on_the_results": {"notes": ["Spin–orbit coupling takes much of HSE06's gap, so this spectrum, which lacks it, may be far from the real one.", "Every transition is moved up by 0.22 eV, which makes the least direct gap 1.11 eV, as in HSE06. That is also its band gap.", "The transition across r²SCAN+rVV10's least direct gap, at the zone-boundary point k = (0, 1, 0), is weak: its Kane energy 2|p|²/m is 0.65 eV, as a mean over polarisations (0.00 along a, 2.0 along b and 0.00 along c). The first transition at that point whose mean Kane energy is 1 eV or more lies 0.17 eV higher.", "Some polarisation reaches 1 per μm at 1.27 eV, and at 1.51 eV all of them do, a spread of 0.24 eV. By axis, it is first reached at 1.51 eV along a, 1.27 eV along b and 1.32 eV along c.", "Up to 8 eV, the mean ε₂, smoothed, has a peak of 28 at 3.3 eV.", "Light of 589 nm lies above the direct gap, so the index there is the real part of a complex one, which we haven't tested and which can change fast with the wavelength. The mean index rises by 0.5238 from 656 to 486 nm, for an Abbe number of 6.7, which doesn't count, since the crystal absorbs at or near those wavelengths.", "Sunlight (AM1.5G) offers 44.1 mA/cm² above the band gap of 1.11 eV, of which a film 500 nm thick on a mirror, with no reflection at its front, absorbs 35.3. With only the radiative loss of a perfect absorber with that gap, a film's efficiency would be 26.3%.", "Spin–orbit coupling, which is left out, narrows the least direct gap by 0.75 eV, and may move the onsets by as much. A solar cell's efficiency could be far from this one.", "Spin–orbit coupling may invert these bands, which would make this spectrum's edge false.", "The remaining notes are on the crystal's structure and ground state.", "The crystal lies 39 meV per atom above another structure of this formula, one built by analogy with a form of BaBi₂S₄, in space group P-6."]}, "run_times": {"this_property": ["HSE06 single point with band energies (14 atoms, 40 k-points, bands at 5 k-points): 31 s on 32 vCPUs (AMD EPYC).", "r²SCAN+rVV10 single point with independent-particle optics, 2 runs (14 atoms, 80 k-points): 65 s (1 k-point for the optics, 33 empty bands) and 20 min (85 empty bands) on 4 vCPUs (AMD EPYC).", "Together these used 1.7 vCPU-hours."]}}